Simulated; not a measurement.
{"formula": "VO2", "space_group": "C2/c", "property": "refractive index and optical absorption", "method": {"name": "r²SCAN+U by independent particles, moved to HSE06's gap, without excitons, local fields, phonons or spin–orbit coupling", "program": "dft", "known_error": "We have no test on magnets, and in our tests on 54 other crystals with direct gaps over 1.2 eV, it missed the refractive index measured below the gap by 3% on average."}, "notes": ["HSE06 can hold up moments and open a false gap in a compound that is really a metal, as many with one d electron or a mixed valence are.", "The onsets share the error of HSE06's gap. In our tests on seven magnetic oxides of Ti or V, HSE06's gap was 0.9 to 2.2 eV wider than the measured one.", "Coordinates of k are in the reciprocal axes of the conventional cell.", "The remaining notes are on the crystal's structure and ground state.", "r²SCAN+U can choose the wrong magnetic order, or give one to a crystal that really has none.", "A U can give moments to a compound with one d electron that really has none, as it does the metal SrVO₃, and VO₂, whose ions really pair."], "caution": "Some of these results are doubtful; see the notes after them.", "values": {"refractive_index_at_long_wavelengths": 2.41, "electronic_permittivity": 5.82, "refractive_index_at_589_nm": 2.64, "refractive_index_at_589_nm_by_polarisation": {"along c": 2.55, "along b": 2.61, "perpendicular to the bc plane": 2.75}, "birefringence_at_long_wavelengths": 0.123, "birefringence_at_589_nm": 0.196, "abbe_number": null, "onset_of_direct_absorption_at_1_per_μm_eV": 2.48, "onset_above_band_gap_eV": 0.17, "onset_of_direct_absorption_at_10_per_μm_eV": 2.63, "direct_absorption_at_589_nm_per_μm": 0, "efficiency_of_an_ideal_solar_cell_0.5_μm_thick_by_direct_absorption_percent": 12.5}, "measured": ["Measured on VO2 (P21/c): electronic permittivity 12 (295 K, infrared micro-transmission).", "Measured on VO2 (P21/c): electronic permittivity 9.7.", "Measured on VO2 (P21/c): refractive index 2.76 (at 3400 nm).", "Measured on VO2 (P21/c): refractive index 2.59.", "Measured on VO2 (P21/c): refractive index 2.51 (at 630 nm)."], "structure": {"cell": {"a": 5.517, "b": 8.229, "c": 8.998, "beta": 94.74}, "sites": [["V", "4e", 0, 0.2476, 0.25], ["V", "8f", 0.2442, 0.0624, 0.485], ["O", "8f", 0.0698, 0.0801, 0.1107], ["O", "8f", 0.0889, 0.4232, 0.1098], ["O", "8f", 0.2085, 0.2397, 0.6355]], "relaxed_in": "r²SCAN+U (U = 1 eV on V)", "starting_structure": "a calculated one from the Alexandria database"}, "ground_state": {"method": "r²SCAN+U", "program": "dft", "energy_above_hull_meV_per_atom": 66, "magnetic_order": "ferromagnetic"}, "notes_on_the_results": {"notes": ["Every transition is moved up by 1.55 eV, which makes the least direct gap 2.31 eV, as in HSE06. That is also its band gap.", "The transition across r²SCAN+U's least direct gap, at the zone-boundary point k = (0, 1, 0), is forbidden or nearly so: its Kane energy 2|p|²/m is under 0.01 eV. The first transition at that point whose mean Kane energy is 1 eV or more lies 2.74 eV higher.", "The polarisations' onsets lie close together: their spread, from where one reaches 1 per μm to where all do, is 0.08 eV.", "Up to 9 eV, the mean ε₂, smoothed, has peaks of 4.7 at 3.3 eV and 6.7 at 5.8 eV.", "The mean index rises by 0.4873 from 656 to 486 nm, for an Abbe number of 3.4, which doesn't count, since the crystal absorbs at or near those wavelengths.", "Sunlight (AM1.5G) offers 8.8 mA/cm² above the band gap of 2.31 eV, of which a film 500 nm thick on a mirror, with no reflection at its front, absorbs 6.8. With only the radiative loss of a perfect absorber with that gap, a film's efficiency would be 12.5%. That is as uncertain as the absorption near the edge.", "The shift exceeds the gap that it corrects, so the strength of the absorption near the edge is uncertain. Where that absorption is strong, the index is uncertain too, even at long wavelengths. In a magnet one shift for all transitions is crude, and those within an ion's own shell, which colour many such crystals, are missing.", "The remaining notes are on the crystal's structure and ground state.", "The crystal's relaxation began in space group P1 with 18 atoms in the primitive cell, and ended within 0.03 Å of the higher symmetry of space group C2/c.", "The crystal lies 66 meV per atom above another structure of this formula, one from our own calculations in space group P2_1/c.", "Another structure of this formula, a measured one (COD 3000344) in space group P2_1/c, lies 57 meV per atom below the crystal."]}, "run_times": {"this_property": ["HSE06 single point with band energies (18 atoms, 45 k-points, bands at 8 k-points, spin-polarised): 72 s on 16 vCPUs (AMD EPYC).", "r²SCAN+U single point with independent-particle optics, 2 runs (18 atoms, 180 k-points, spin-polarised): 39 s (1 k-point for the optics, 53 empty bands) and 14 min (78 empty bands) on 16 vCPUs (AMD EPYC).", "Together these used 4.2 vCPU-hours."]}}